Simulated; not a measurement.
{"formula": "CdZnGe2P4", "space_group": "I-4", "property": "self-trapping of a carrier as a small polaron", "of": {"carrier": "hole"}, "method": {"name": "r²SCAN supercell at one k-point, searched from several distortions in PBEsol, with the carrier's self-interaction avoided by taking its energy from an orbital of the distorted, neutral cell and its forces from a run with a twentieth of it", "program": "VASP 6.6.1, with our DFT code for the permittivities", "known_error": "In 34 cases in oxides and halides, of which only three were free holes, it agreed with measurement on whether a carrier traps itself."}, "notes": ["A starting distortion around a single atom was calculated for P, and for no other element.", "Only a few of the crystal's bonds and sites were distorted, so a trap elsewhere isn't ruled out.", "The remaining notes are on the crystal's structure and ground state.", "The gap in r²SCAN is typically 20 to 30% too narrow, by our tests."], "structure": {"cell": {"a": 5.594, "c": 10.817}, "sites": [["Cd", "2a", 0, 0, 0], ["Zn", "2c", 0, 0.5, 0.25], ["Ge", "2b", 0, 0, 0.5], ["Ge", "2d", 0, 0.5, 0.75], ["P", "8g", 0.2311, 0.2379, 0.6302]], "relaxed_in": "r²SCAN", "starting_structure": "a calculated one from the Open Quantum Materials Database"}, "values": {"trapping_energy_eV": 0.0}, "ground_state": {"method": "r²SCAN", "program": "our DFT code", "energy_above_hull_meV_per_atom": 12, "magnetic_order": "none"}, "notes_on_the_results": {"notes": ["The supercell has 48 atoms, and its images lie 10.4 Å apart. In that cell, at one mean-value k-point, away from Γ, VASP relaxed one starting distortion with PBEsol, in which it never bound the hole, and then that one with r²SCAN. In r²SCAN, at that k-point, the undistorted cell's highest filled orbital is 69% on P, 13% on Ge, 10% on Cd and 8% on Zn, counting only what lies within spheres about the atoms.", "No self-trapped hole was found. From the likeliest starting structure it spread too far to count as localised in both functionals, even when the forces that it exerts on the atoms were artificially increased. So the trapping energy is given as 0. A large polaron, wider than the cell, isn't ruled out."]}, "run_times": {"this_property": ["Our DFT code, r²SCAN single point (8 atoms, 4×4×4 k-mesh): 5 s on 4 vCPUs (Intel Xeon 6975P-C).", "Our DFT code, r²SCAN DFPT Γ-point phonons, permittivity and Born charges with their ground state (8 atoms, 128 k-points, 9×9×9 k-mesh for the density and further k-points of its own for the field's response): 1.7 min on 16 vCPUs (AMD EPYC)."]}}